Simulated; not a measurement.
{"formula": "CoSi", "space_group": "P2_13", "property": "the elastic constants, and the bulk, shear and Young's moduli", "method": {"name": "small strains, starting from the crystal as relaxed in LAK", "program": "VASP 6.6.1", "run_in": "LAK", "as_run": ["VASP strained the relaxed crystal, in LAK."], "in_general": "The cell is strained slightly along each independent direction, its atoms are relaxed, and the elastic constants are read from the stresses, in the ground state's own method and magnetic order. The moduli are Hill's means for a dense polycrystal at 0 K. They say how a perfect crystal gives at first, and nothing of when it yields or breaks. Our DFT code, VASP or ABINIT gives the forces and stresses, and our own scripts fit the constants to them. Outside our DFT code they also relax the atoms, and they correct VASP's stress for its cutoff."}, "notes": ["VASP strained the relaxed crystal, in LAK."], "values": {"bulk_modulus_in_GPa": null, "shear_modulus_in_GPa": null, "Young's_modulus_in_GPa": null}, "structure": {"cell": {"a": 4.431}, "sites": [["Co", "4a", 0.1056, 0.1056, 0.1056], ["Si", "4a", 0.406, 0.406, 0.406]], "relaxed_in": "LAK", "starting_structure": "a measured one from the Crystallography Open Database"}, "notes_on_the_results": {"notes": ["Stiffness: no result. A strained cell's calculation didn't finish."]}, "run_times": {"this_calculation": ["The learned potential PET-OMat, finite-difference Hessian to precondition DFT's relaxation, 3 runs (16 atoms): 17 to 18 s each on 4 vCPUs (AMD EPYC), summing to 52 s.", "VASP, LAK relaxation in a fixed cell for the elastic constants, 2 runs (16 atoms, 9×9×9 k-mesh, spin-polarised): 4.2 h (6 steps) and 4.9 h (13 steps) on 32 vCPUs.", "VASP, LAK relaxation in a fixed cell for the elastic constants, unfinished (16 atoms, 9×9×9 k-mesh, spin-polarised): 10 h on 32 vCPUs (AMD EPYC).", "Together these used 613 vCPU-hours."]}}